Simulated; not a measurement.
{"formula": "Ba3Sn2", "space_group": "P4_32_12", "property": "orbital make-up of the electronic states", "method": {"name": "r²SCAN, with Löwdin's projections of the states", "program": "our DFT code", "known_error": "In our tests on 61 crystals, our DFT code and VASP agreed within 0.05 eV on a centre and 1 point on a share nine times in ten, but another choice of orbitals often changes a share by 10 to 60% of itself, and typically moves a centre by 0.1 eV, or by 0.3 for an early metal's d and 0.7 for a metal's p."}, "notes": ["Our DFT code projects the states on free atoms' orbitals, made orthogonal by Löwdin's method, and our own script averages over energy, so counts and shares are approximate.", "A shell's centre is the mean energy of the middle 80% of its filled states, over all its element's atoms, and its marks are the means around their 10% and 90% points. Its count includes its share of the bonds, so a formally empty shell has one too.", "Energies are from the valence-band top, and states are counted down to −17 eV. A shell may have gaps between its marks, so its centre is a mean and needn't be a level. Weight in a distant band can pull a mark far out, and the centre too.", "The shares of the highest filled and the lowest empty state are means over any states that are degenerate with them. Those within 0.3 eV can differ, since a flatter band nearby can outweigh that state.", "The rest of the states lies in shells that aren't named, such as most elements' outer s, or in no orbital, as between the atoms. Most metals' empty p shells aren't projected on, so their neighbours' counts and shares take in part of that weight.", "The empty d shell of Ba is projected on for the shares, and not for the counts.", "The d shell of Ba is wide enough to take in part of the neighbours' states, so its weight in the filled states can be too high.", "These states are calculated without spin–orbit coupling, which would split Ba 5p and Sn 5p."], "structure": {"cell": {"a": 6.68, "c": 18.02}, "sites": [["Ba", "4a", 0.1766, 0.1766, 0], ["Ba", "8b", 0.0835, 0.341, 0.3861], ["Sn", "8b", 0.0852, 0.1723, 0.7974]], "relaxed_in": "r²SCAN", "starting_structure": "a calculated one from the Materials Project"}, "values": {"filled_shells": {"Ba 5p": {"electrons_per_atom": 6.0, "centre_eV": -14.02, "lower_mark_eV": -14.5, "upper_mark_eV": -13.7}, "Sn 5s": {"electrons_per_atom": 1.7, "centre_eV": -6.4, "lower_mark_eV": -7.4, "upper_mark_eV": -4.9}, "Sn 5p": {"electrons_per_atom": 4.0, "centre_eV": -1.06, "lower_mark_eV": -3.3, "upper_mark_eV": -0.2}}, "shares_within_0.3_eV_of_the_valence_band_top_percent": {"Sn 5p": 53, "Ba 5d": 40, "Sn 5s": 1, "the rest": 6}, "shares_within_0.3_eV_of_the_conduction_band_bottom_percent": {"Ba 5d": 75, "Sn 5p": 11, "Sn 5s": 2, "the rest": 12}, "shares_of_the_highest_filled_state_percent": {"Sn 5p": 57, "Ba 5d": 34, "Sn 5s": 2, "the rest": 8}, "shares_of_the_lowest_empty_state_percent": {"Ba 5d": 64, "Sn 5p": 8, "Sn 5s": 7, "the rest": 21}}, "ground_state": {"method": "r²SCAN", "program": "our DFT code", "energy_above_hull_meV_per_atom": 0, "magnetic_order": "none"}, "notes_on_the_results": {"notes": ["The highest energy at which Ba 5p holds most of the states is −13.65 eV, and the next band begins 5.90 eV above that.", "The remaining notes are on the crystal's structure and ground state.", "At its size, the gap in r²SCAN is typically 20 to 40% too narrow, by our tests, and can be under half the real one."]}, "run_times": {"this_property": ["Our DFT code, r²SCAN single point with density of states, 2 runs (20 atoms, 75 k-points, 243-point k-mesh for the density of states): 81 s to 1.7 min each on 16 vCPUs (AMD EPYC).", "Of these, the runs added for the analysis of the shells (methods run: r²SCAN) used 27 vCPU-minutes.", "Of these, the runs added for the analysis of the band edges (methods run: r²SCAN) used 22 vCPU-minutes.", "A calculation may also rest on runs that weren't added for it."]}}